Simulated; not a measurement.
{"formula": "ZnAu2O4", "space_group": "I4_1/a", "property": "band gap", "method": {"name": "HSE06, without phonons or spin–orbit coupling, but for the values that name the coupling", "program": "dft", "known_error": "In our one test on a compound with trivalent Cu, Ag or Au, the mixed-valent AgO, HSE06's gap was a few tenths of an eV narrower than the measured one, though it often overstates other metals' gaps between d levels."}, "notes": ["If this gap lies between the filled and the empty d levels of Au, excitations within that shell can absorb light far below it.", "The change that spin–orbit coupling makes to the gap is from HSE06 made self-consistent with it.", "Coordinates of k are in the reciprocal axes of the conventional cell."], "values": {"band_gap_eV": 2.82, "gap_type": "direct", "valence_top_at": "zone-boundary point k = (0.5, 0, 0.5)", "conduction_bottom_at": "zone-boundary point k = (0.5, 0, 0.5)", "least_direct_gap_eV": 2.82, "band_gap_with_spin_orbit_eV": 2.74, "gap_type_with_spin_orbit": "indirect", "least_direct_gap_with_spin_orbit_eV": 2.79}, "structure": {"origin_choice": 2, "cell": {"a": 5.663, "c": 10.441}, "sites": [["Au", "8c", 0, 0, 0], ["Zn", "4b", 0, 0.25, 0.625], ["O", "16f", 0.1947, 0.0571, 0.8411]], "relaxed_in": "r²SCAN", "starting_structure": "a guess, made by putting other elements into a structure that a learned potential had relaxed, and scaling its cell"}, "ground_state": {"method": "r²SCAN", "program": "dft", "energy_above_hull_meV_per_atom": 49, "band_gap_eV": 1.7, "band_gap_with_spin_orbit_eV": 1.66, "magnetic_order": "none"}, "notes_on_the_results": {"notes": ["The valence bands are as high at a point near k = (0.5, 0, 0), to within 0.01 eV.", "In hindsight, the test on AgO probably shows no error of HSE06's.", "The remaining notes are on the crystal's structure and ground state.", "The crystal lies 49 meV per atom above another structure of this formula, one from our own calculations in space group C2/m."]}, "run_times": {"this_property": ["HSE06 single point with band energies, 2 runs (14 atoms): 15 s (3×3×3 k-mesh, bands at 2 k-points) and 34 s (4×4×4 k-mesh, bands at 1 k-point) on 16 vCPUs (AMD EPYC).", "HSE06+SOC single point with band energies (14 atoms, 3×3×3 k-mesh, bands at 2 k-points): 1.7 min on 16 vCPUs (AMD EPYC).", "Together these used 41 vCPU-minutes."]}}